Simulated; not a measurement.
{"formula": "Cu2Mn3Cr(PO4)6", "space_group": "P1", "property": "refractive index and optical absorption", "method": {"name": "r²SCAN+U by independent particles, moved to HSE06's gap, without excitons, local fields, phonons or spin–orbit coupling", "program": "dft", "known_error": "We have no test on magnets, and in our tests on 54 other crystals with direct gaps over 1.2 eV, it missed the refractive index measured below the gap by 3% on average."}, "notes": ["HSE06 can hold up moments and open a false gap in a compound that is really a metal, as many with one d electron or a mixed valence are.", "The onsets share the error of HSE06's gap. In our tests on 44 magnetic insulators of 3d metals, HSE06 missed the measured gap, mostly an edge of absorption, by 0.7 eV on average, and was usually too wide.", "Coordinates of k are in the reciprocal axes of the conventional cell.", "The remaining notes are on the crystal's structure and ground state.", "r²SCAN binds monovalent Cu in oxides too weakly against divalent Cu and the metal, by about 0.1 eV for each Cu atom in our test against measurement. So it makes Cu₂O unstable against CuO and Cu, though the real one is stable.", "r²SCAN+U can choose the wrong magnetic order, or give one to a crystal that really has none.", "With a U, an order of the d orbitals can distort a crystal far more than it really does."], "caution": "Some of these results are doubtful; see the notes after them.", "values": {"refractive_index_at_long_wavelengths": 1.99, "electronic_permittivity": 3.96, "refractive_index_at_589_nm": 2.3, "refractive_index_at_589_nm_by_polarisation": {"at 8° from c": 2.14, "nearly perpendicular to the bc plane": 2.33, "at 29° from b": 2.43}, "birefringence_at_long_wavelengths": 0.097, "birefringence_at_589_nm": 0.294, "abbe_number": null, "onset_of_direct_absorption_at_1_per_μm_eV": 2.17, "onset_above_band_gap_eV": 0.06, "onset_of_direct_absorption_at_10_per_μm_eV": 2.4, "direct_absorption_at_589_nm_per_μm": 0, "efficiency_of_an_ideal_solar_cell_0.5_μm_thick_by_direct_absorption_percent": 18.1}, "structure": {"cell": {"a": 8.203, "b": 8.263, "c": 8.422, "alpha": 117.86, "beta": 91.93, "gamma": 118.6}, "sites": [["Cu", "1a", 0, 0, 0], ["Cu", "1a", 0.4962, 0.9912, 0.4867], ["Mn", "1a", 0.1326, 0.7023, 0.8394], ["Mn", "1a", 0.6362, 0.708, 0.3462], ["Mn", "1a", 0.8566, 0.2792, 0.1353], ["Cr", "1a", 0.359, 0.2761, 0.6346], ["P", "1a", 0.044, 0.7736, 0.5188], ["P", "1a", 0.2444, 0.4785, 0.0239], ["P", "1a", 0.4575, 0.2101, 0.2437], ["P", "1a", 0.5417, 0.789, 0.7427], ["P", "1a", 0.7503, 0.5106, 0.9611], ["P", "1a", 0.9414, 0.2004, 0.4519], ["O", "1a", 0.0096, 0.555, 0.364], ["O", "1a", 0.0492, 0.8007, 0.7127], ["O", "1a", 0.0766, 0.3009, 0.0494], ["O", "1a", 0.1066, 0.1782, 0.4917], ["O", "1a", 0.188, 0.6105, 0.987], ["O", "1a", 0.2483, 0.9564, 0.5413], ["O", "1a", 0.2577, 0.0463, 0.0839], ["O", "1a", 0.2992, 0.3485, 0.8693], ["O", "1a", 0.3817, 0.8207, 0.7981], ["O", "1a", 0.4031, 0.653, 0.2245], ["O", "1a", 0.4497, 0.1703, 0.4068], ["O", "1a", 0.5078, 0.442, 0.3225], ["O", "1a", 0.5078, 0.5722, 0.689], ["O", "1a", 0.5624, 0.8244, 0.5744], ["O", "1a", 0.5919, 0.3265, 0.7669], ["O", "1a", 0.6144, 0.1799, 0.169], ["O", "1a", 0.6798, 0.6242, 0.1154], ["O", "1a", 0.7339, 0.0043, 0.4177], ["O", "1a", 0.7437, 0.973, 0.9108], ["O", "1a", 0.8289, 0.3991, 0.0088], ["O", "1a", 0.8841, 0.8053, 0.4746], ["O", "1a", 0.9139, 0.6987, 0.9474], ["O", "1a", 0.9283, 0.1706, 0.2545], ["O", "1a", 0.9552, 0.4017, 0.6035]], "relaxed_in": "r²SCAN+U (U = 1.7 eV on Mn and 1 eV on Cr)", "starting_structure": "a calculated one from the Alexandria database"}, "ground_state": {"method": "r²SCAN+U", "program": "dft", "energy_above_hull_meV_per_atom": 48, "magnetic_order": "ferrimagnetic"}, "notes_on_the_results": {"notes": ["Every transition is moved up by 1.66 eV, which makes the least direct gap 2.17 eV, as in HSE06. The band gap in HSE06 is 2.11 eV, and without phonons nothing is absorbed between the two.", "The transition across r²SCAN+U's least direct gap, at the zone-boundary point k = (0.5, −0.5, 0), is weak: its Kane energy 2|p|²/m is 0.05 eV, as a mean over polarisations. No transition at that point up to 3.0 eV higher has a mean Kane energy of 1 eV.", "The polarisations' onsets lie close together: their spread, from where one reaches 1 per μm to where all do, is 0.03 eV.", "Up to 9 eV, the mean ε₂, smoothed by 0.1 eV, has 5 peaks, of which the lowest in energy and the most prominent are 1.5 at 2.4 eV, 1.9 at 2.9 eV, 2.1 at 4.2 eV and 2.6 at 5.8 eV.", "The mean index doesn't rise from 656 nm to 486, where it is 2.15 and 1.88, so it has no Abbe number.", "Sunlight (AM1.5G) offers 12.4 mA/cm² above the band gap of 2.11 eV, of which a film 500 nm thick on a mirror, with no reflection at its front, absorbs 10.9 by direct transitions. With only the radiative loss of a perfect absorber with that gap, a film's efficiency would be 18.1%. That is as uncertain as the absorption near the edge.", "The shift exceeds the gap that it corrects, so the strength of the absorption near the edge is uncertain. Where that absorption is strong, the index is uncertain too, even at long wavelengths. In a magnet one shift for all transitions is crude, and those within an ion's own shell, which colour many such crystals, are missing.", "The remaining notes are on the crystal's structure and ground state.", "The crystal's relaxation began in space group R3 with 36 atoms in the primitive cell, and didn't keep that symmetry.", "The crystal has moments on Cu, which has no U, and in our tests on such compounds the gap in r²SCAN+U was typically a third of HSE06's."]}, "run_times": {"this_property": ["HSE06 single point with band energies (36 atoms, 3×3×3 k-mesh, bands at 10 k-points, spin-polarised): 3.6 min on 16 vCPUs (AMD EPYC).", "r²SCAN+U single point with independent-particle optics (36 atoms, 5×5×5 k-mesh, 252 bands, k·p interpolation between the k-points, spin-polarised): 7.0 min on 16 vCPUs (AMD EPYC).", "r²SCAN+U single point with independent-particle optics (36 atoms, 5×5×5 k-mesh, 1 k-point for the optics, 65 empty bands, spin-polarised): 5.2 min on 16 vCPUs (AMD EPYC).", "Together these used 4.2 vCPU-hours."]}}